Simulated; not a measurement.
{"formula": "YbPSe4", "space_group": "P-1", "property": "relaxed structure and formation energy", "method": {"name": "r²SCAN+rVV10", "program": "dft", "known_error": "On layered crystals in our tests, it missed measured formation enthalpies by 0.08 eV per atom and volumes by 1.9% on average. Its competing phases and elements may have used any of our builds. Put on one zero, their energies agreed within 0.13 meV per atom in nine of ten, but about one magnetic run in fifty ended in another state."}, "notes": ["The values with spin–orbit coupling rest on a further run, with no atom moved and the spins started along c. All the others leave it out.", "The hull is built from a list of measured and predicted phases of these elements, in the same method. Most of those were relaxed by a learned potential and then loosely by DFT, which in a few left the potential's cell as it was.", "The states at the Fermi level are averaged over about 0.1 eV.", "A label such as Se1 counts that element's sites, in the structure's order.", "The formation energy is relative to fcc Yb, black P (measured enthalpies usually start from red P or else from white P, which lies higher) and trigonal Se.", "Our list of phases has no other structure of this formula, so none was compared.", "r²SCAN binds trivalent Yb too weakly, by about 0.6 eV for each Yb atom beyond its usual error, and divalent YbCl₂ by 0.4, in our tests against measurement. It also puts Yb's filled 4f levels too high, which narrows the gap of a compound of divalent Yb or closes it.", "r²SCAN+rVV10 can give a metal moments that are too large, or that the real one lacks, and can choose the wrong order."], "caution": "Some of these results are doubtful; see the notes after them.", "structure": {"cell": {"a": 6.683, "b": 6.807, "c": 6.992, "alpha": 82.72, "beta": 88.1, "gamma": 83.07}, "sites": [["Yb", "2i", 0.2131, 0.2002, 0.0665], ["P", "2i", 0.2953, 0.768, 0.7956], ["Se", "2i", 0.0819, 0.0427, 0.7328], ["Se", "2i", 0.1037, 0.5345, 0.753], ["Se", "2i", 0.3888, 0.755, 0.1001], ["Se", "2i", 0.438, 0.2398, 0.3951]], "relaxed_in": "r²SCAN+rVV10", "before_relaxation": {"source": "a guess, made by putting other elements into another crystal's structure, and relaxing or resizing it with learned potentials", "space_group": "P-1", "cell": {"a": 6.646, "b": 6.961, "c": 7.837, "alpha": 87.84, "beta": 87.01, "gamma": 82.98}, "sites": [["Yb", "2i", 0.2055, 0.197, 0.0564], ["P", "2i", 0.3103, 0.7559, 0.8134], ["Se", "2i", 0.0953, 0.0163, 0.7528], ["Se", "2i", 0.1199, 0.5212, 0.7855], ["Se", "2i", 0.3862, 0.7751, 0.0836], ["Se", "2i", 0.4163, 0.266, 0.3506]]}}, "values": {"formation_energy_eV_per_atom": -0.849, "energy_above_hull_meV_per_atom": 14, "cohesive_energy_eV_per_atom": 3.61, "band_gap_eV": 0.0, "states_at_fermi_level_per_eV_per_atom": 0.49, "unenhanced_sommerfeld_coefficient_mJ_per_K2_per_mol_of_atoms": 1.17, "density_g_per_cm3": 5.51, "volume_Å3_per_atom": 26.1, "magnetic_order": "antiferromagnetic", "kind_of_order_is_decided_in_this_method": true, "net_moment_μB_per_formula_unit": 0.0, "formation_energy_with_spin_orbit_eV_per_atom": -0.858, "band_gap_with_spin_orbit_eV": 0.0, "states_at_fermi_level_with_spin_orbit_per_eV_per_atom": 0.57, "dimensions_of_bonding": 2, "is_polar": false, "nearest_neighbours_Å": {"P–Se": 2.19, "Yb–Se": 2.84}, "neighbours": {"Yb": "7 Se at 2.84 to 3.10 Å", "P": "4 Se at 2.19 to 2.23 Å", "Se1": "1 P at 2.22 Å and 2 Yb at 2.89 and 2.93 Å", "Se2": "1 P at 2.21 Å and 2 Yb at 2.97 and 2.99 Å", "Se3": "1 P at 2.23 Å and 2 Yb at 2.90 and 3.10 Å", "Se4": "1 P at 2.19 Å and 1 Yb at 2.84 Å"}, "lowest_mixture_of_other_formulas": [{"formula": "YbPSe3", "space_group": "P2_1/c", "share_of_atoms": 0.833, "formation_energy_eV_per_atom": -1.035, "structure_is_by_analogy": true}, {"formula": "Se", "share_of_atoms": 0.167}], "energy_above_that_mixture_meV_per_atom": 14}, "notes_on_the_results": {"notes": ["DFT reaches this structure both by itself and after a learned potential has taken the relaxation's first steps. No distortion of lower symmetry was looked for, except any that an order of spins or orbitals brings, so the crystal may be unstable against one.", "Through its 7 Se, Yb shares edges with 3 Yb and 3 P, and a corner with 1 P. Through its 4 Se, P shares edges with 3 Yb, and a corner with 1 Yb.", "The strongest bonds, judged by their lengths, form layers, and the shortest contact between those is Se–Se at 3.42 Å.", "With an open 4f shell on Yb, the crystal may really have a gap: in our tests r²SCAN left none in NaYbS₂, to which HSE06 gave 2.2 eV."]}, "run_times": {"relaxation_and_ground_state": ["The learned potential PET-MAD, first guess at the structure, which DFT may not use (12 atoms): 16 s on 4 vCPUs (Intel Xeon).", "r²SCAN+rVV10 single point, 28 runs: from 9 s (12 atoms, 36 k-points, spin-polarised) to 86 s (24 atoms, 80 k-points, spin-polarised, light settings) on 16 vCPUs, summing to 20 min.", "r²SCAN+rVV10 relaxation, 6 runs (spin-polarised): from 18 s (12 atoms, 48 k-points, 2 steps) to 3.4 min (24 atoms, 160 k-points, 4 steps) on 16 vCPUs (Intel Xeon), summing to 10 min.", "r²SCAN+rVV10 single point with band energies (24 atoms, 160 k-points, bands at 214 k-points, spin-polarised): 3.9 min on 16 vCPUs (Intel Xeon).", "r²SCAN+rVV10 single point with density of states (24 atoms, 40 k-points, 320-point k-mesh for the density of states, spin-polarised): 1.9 min on 16 vCPUs (Intel Xeon).", "r²SCAN+rVV10+SOC single point with density of states (24 atoms, 40 k-points, 320-point k-mesh for the density of states): 6.2 min on 16 vCPUs (Intel Xeon).", "Together these used 11 vCPU-hours."]}}